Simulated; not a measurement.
{"formula": "C12H30IKN6O6", "space_group": "R-3", "property": "orbital make-up of the electronic states", "method": {"name": "r²SCAN+rVV10, with Löwdin's projections of the states", "program": "our DFT code", "known_error": "In our tests on 61 crystals, our DFT code and VASP agreed within 0.05 eV on a centre and 1 point on a share nine times in ten, but another choice of orbitals often changes a share by 10 to 60% of itself, and typically moves a centre by 0.1 eV, or by 0.3 for an early metal's d and 0.7 for a metal's p."}, "notes": ["Our DFT code projects the states on free atoms' orbitals, made orthogonal by Löwdin's method, and our own script averages over energy, so counts and shares are approximate.", "A shell's centre is the mean energy of the middle 80% of its filled states, over all its element's atoms, and its marks are the means around their 10% and 90% points. Its count includes its share of the bonds, so a formally empty shell has one too.", "What a shell has below the lowest energy that is counted, as in the 2s bands of N, O and F, is left out, so its count can be short.", "Energies are from the valence-band top, and states are counted down to −12 eV, or −17 for K 3p. A shell may have gaps between its marks, so its centre is a mean and needn't be a level. Weight in a distant band can pull a mark far out, and the centre too.", "The shares of the highest filled and the lowest empty state are means over any states that are degenerate with them. Those within 0.3 eV can differ, since a flatter band nearby can outweigh that state.", "These states are calculated without spin–orbit coupling, which would split I 5p.", "The remaining notes are on the crystal's structure and ground state.", "In a crystal of molecules, the gap in r²SCAN+rVV10 was typically 35 to 45% narrower than by G₀W₀ in our tests.", "With spin–orbit coupling a gap in r²SCAN+rVV10 is usually too narrow, so it needn't be nearer the real one than the gap without."], "caution": "Some of these results are doubtful; see the notes after them.", "values": {"filled_shells": {"K 3p": {"electrons_per_atom": 6.0, "centre_eV": -11.2, "lower_mark_eV": -11.2, "upper_mark_eV": -11.0}, "C 2p": {"electrons_per_atom": 2.6, "centre_eV": -5.32, "lower_mark_eV": -9.0, "upper_mark_eV": -1.5}, "O 2p": {"electrons_per_atom": 4.8, "centre_eV": -3.48, "lower_mark_eV": -8.1, "upper_mark_eV": -0.7}, "N 2p": {"electrons_per_atom": 4.0, "centre_eV": -4.67, "lower_mark_eV": -8.2, "upper_mark_eV": -0.8}, "H 1s": {"electrons_per_atom": 0.6, "centre_eV": -5.68, "lower_mark_eV": -9.2, "upper_mark_eV": -2.2}, "I 5p": {"electrons_per_atom": 5.7, "centre_eV": -0.11, "lower_mark_eV": -0.5, "upper_mark_eV": 0.0}}, "shares_within_0.3_eV_of_the_valence_band_top_percent": {"I 5p": 83, "N 2p": 6, "C 2p": 5, "O 2p": 3, "H 1s": 1, "the rest": 2}, "shares_within_0.3_eV_of_the_conduction_band_bottom_percent": {"H 1s": 37, "C 2p": 11, "N 2p": 1, "O 2p": 1, "the rest": 49}, "shares_of_the_highest_filled_state_percent": {"I 5p": 69, "N 2p": 11, "C 2p": 9, "O 2p": 8, "H 1s": 2, "the rest": 2}, "shares_of_the_lowest_empty_state_percent": {"H 1s": 36, "C 2p": 11, "N 2p": 1, "O 2p": 1, "the rest": 51}}, "structure": {"cell": {"a": 10.794, "c": 15.32}, "sites": [["K", "3a", 0, 0, 0], ["C", "18f", 0.0272, 0.1471, 0.2479], ["C", "18f", 0.0279, 0.1495, 0.7798], ["O", "18f", 0.0331, 0.1761, 0.8706], ["N", "18f", 0.0489, 0.284, 0.2148], ["H", "18f", 0.0352, 0.5665, 0.0906], ["H", "18f", 0.0263, 0.1493, 0.3195], ["H", "18f", 0.0371, 0.2708, 0.8787], ["H", "18f", 0.0464, 0.2465, 0.7448], ["H", "18f", 0.0441, 0.4525, 0.8172], ["I", "3b", 0, 0, 0.5]], "relaxed_in": "r²SCAN+rVV10", "starting_structure": "a measured one from the Crystallography Open Database"}, "ground_state": {"method": "r²SCAN+rVV10", "program": "our DFT code", "energy_above_hull_meV_per_atom": 141, "magnetic_order": "none"}, "notes_on_the_results": {"notes": ["The highest energy at which K 3p holds most of the states is −11.05 eV, and the next band begins 0.60 eV above that.", "The rest of the states lies in shells that aren't named, such as most elements' outer s, or in no orbital, as between the atoms. At the conduction-band bottom it is so large that the named shells are a poor description. Most metals' empty p shells aren't projected on, so their neighbours' counts and shares take in part of that weight."]}, "run_times": {"this_property": ["Our DFT code, r²SCAN+rVV10 single point with density of states (56 atoms, 4×4×4 k-mesh, 7×7×7 k-mesh for the density of states): 58 s on 16 vCPUs (Intel Xeon)."]}}